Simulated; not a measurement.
{"formula": "Ni2BeSi2", "space_group": "P-3m1", "property": "Bader charges", "method": {"name": "r²SCAN, with Bader's analysis of the density", "program": "our DFT code", "known_error": "In our tests on over 100 crystals, our DFT code's and VASP's mean charges of an element differed by 0.01 e in the median, and by about 0.3 e at most, in perchlorates, where our DFT code's match a calculation with all the electrons."}, "notes": ["A Bader charge is not an oxidation state: in a salt it's usually smaller, and in an alloy it also counts how the atoms share the space.", "Our own script averages the atoms' charges, and gives any maximum of the density on a bond between two like atoms of a non-metal or metalloid to those atoms.", "Electrons between the atoms, as in an electride, count as an atom's unless the density has a maximum there."], "values": {"mean_charges_e": {"Ni": -1.17, "Be": 1.58, "Si": 0.38}, "mean_basin_volumes_Å3": {"Ni": 14.2, "Be": 2.2, "Si": 12.7}}, "structure": {"cell": {"a": 3.769, "c": 4.555}, "sites": [["Ni", "2d", "1/3", "2/3", 0.1561], ["Be", "1a", 0, 0, 0], ["Si", "2d", "1/3", "2/3", 0.6531]], "relaxed_in": "r²SCAN", "starting_structure": "a calculated one from the Alexandria database"}, "ground_state": {"method": "r²SCAN", "program": "our DFT code", "energy_above_hull_meV_per_atom": 0, "magnetic_order": "none"}, "run_times": {"this_property": ["Our DFT code, r²SCAN single point with Bader charges (5 atoms, 1,859 k-points): 15 s on 4 vCPUs (Intel Xeon)."]}}